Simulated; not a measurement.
{"formula": "CsCuAl2Br8", "space_group": "P-3", "property": "effective masses", "method": {"name": "r²SCAN+rVV10 without spin–orbit coupling or phonons, as the bare bands' conductivity masses, averaged over each edge's carriers at 300 K", "program": "The DFT code and BoltzTraP2 26.3.1", "known_error": "We have no test on bands as narrow as its holes', whose masses depend strongly on the functional, and whose real carriers often hop as small polarons, while in our tests the electrons' masses of 12 semiconductors were 8% off HSE06's."}, "notes": ["A carrier's mass is the harmonic mean over directions.", "The distance to the next band is the least at one k-point, among the states within 0.1 eV of the edge.", "The remaining notes are on the crystal's structure and ground state.", "r²SCAN binds monovalent Cu in halides too weakly against divalent Cu and the metal, by 0.3 to 0.5 eV for each Cu atom in our tests against measurement. So it makes the real CuCl, CuBr and CuI unstable, and halides with less Cu too stable.", "r²SCAN+rVV10 puts Cu's and Ag's filled d levels too high, so such a compound's gap is typically 1 to 2 eV too narrow, and can close."], "structure": {"cell": {"a": 6.62, "c": 9.439}, "sites": [["Cs", "1a", 0, 0, 0], ["Cu", "1b", 0, 0, 0.5], ["Al", "2d", "1/3", "2/3", 0.2596], ["Br", "2d", "1/3", "2/3", 0.0148], ["Br", "6g", 0.0033, 0.3286, 0.334]], "relaxed_in": "r²SCAN+rVV10", "starting_structure": "a calculated one from the Alexandria database"}, "values": {"electron_mass_mₑ": 0.37, "electron_masses_by_direction_mₑ": {"in the ab plane": 0.38, "along c": 0.36}, "electron_density_of_states_mass_mₑ": 0.36, "effective_density_of_conduction_states_at_300_K_per_cm3": 5.5e+18, "conduction_bottom_at": "Γ", "distance_to_the_next_conduction_band_eV": 1.26, "hole_mass_mₑ": 19, "hole_masses_by_direction_mₑ": {"in the ab plane": 16, "along c": 27}, "hole_density_of_states_mass_mₑ": 18, "effective_density_of_valence_states_at_300_K_per_cm3": 2e+21, "valence_top_at": "M", "distance_to_the_next_valence_band_eV": 0.0}, "ground_state": {"method": "r²SCAN+rVV10", "program": "dft", "energy_above_hull_meV_per_atom": 24, "magnetic_order": "none"}, "run_times": {"this_property": ["r²SCAN+rVV10 single point with band energies, 5 runs (12 atoms, 24 k-points): from 5 s (bands at 38 k-points) to 27 s (bands at 320 k-points) on 16 vCPUs (Intel Xeon), summing to 82 s.", "r²SCAN+rVV10 single point with band energies (12 atoms, 24 k-points, bands at 28 k-points): 12 s on 4 vCPUs (Intel Xeon).", "BoltzTraP2, band interpolation and Boltzmann transport (12 atoms, 3 bands, 329 irreducible k-points): 13 s on 4 vCPUs (AMD EPYC).", "Together these used 24 vCPU-minutes."]}}